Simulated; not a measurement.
{"formula": "CoAsS", "space_group": "Pmn2_1", "property": "a calculation that gave no result", "of": {"calculation": "a switching path"}, "method": {"name": "a switching path, for the crystal as relaxed in r²SCAN", "program": "The DFT code for the ground state"}, "caution": "The crystal's structure or ground state is in some doubt; see the notes after the results.", "structure": {"cell": {"a": 3.467, "b": 4.585, "c": 5.546}, "sites": [["Co", "2a", 0, 0.2388, 0], ["As", "2a", 0, 0.4585, 0.3758], ["S", "2a", 0, 0.0512, 0.6258]], "relaxed_in": "r²SCAN", "starting_structure": "a measured one from the Crystallography Open Database"}, "ground_state": {"method": "r²SCAN", "program": "dft", "energy_above_hull_meV_per_atom": 0, "magnetic_order": "none"}, "notes_on_the_results": {"notes": ["The reference, a non-polar structure from which the polarisation would be measured, couldn't be relaxed, or changed too far as it relaxed. In r²SCAN the crystal's own gap is only 0.09 eV, which is too small for us to rely on a Berry phase.", "The remaining notes are on the crystal's structure and ground state.", "The crystal's relaxation began in space group P2_1 with 6 atoms in the primitive cell, and ended within 0.03 Å of the higher symmetry of space group Pmn2_1.", "In r²SCAN, a gap as narrow as this crystal's is often half the real one, or less."]}, "run_times": {"this_calculation": ["The learned potential PET-OMat, screening of polarisation-switching paths (6 atoms, 2 paths): 21 s on 4 vCPUs (AMD EPYC).", "r²SCAN relaxation, 2 runs (6 atoms, 200 k-points): 2.6 min (26 steps) and 6.9 min (22 steps) on 4 vCPUs (Intel Xeon).", "r²SCAN relaxation, 4 runs (6 atoms): from 25 s (400 k-points, 8 steps) to 71 s (960 k-points, 11 steps) on 16 vCPUs (Intel Xeon), summing to 2.9 min.", "Together these used 86 vCPU-minutes."]}}